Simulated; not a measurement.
{"formula": "SrRuGa4", "space_group": "Pmma", "property": "electric field gradients and quadrupole couplings", "method": {"name": "r²SCAN", "program": "dft", "known_error": "In our tests on 74 crystals, 83 quadrupole couplings of various elements lay typically 10% from the measured ones, and within 25% four times in five, though small ones can be far off."}, "notes": ["The gradients are for atoms at rest. Vzz is the tensor's principal value of largest size. A coupling is the size of eQVzz/h, for the isotope's tabulated quadrupole moment Q (Stone, IAEA, INDC(NDS)-0833, 2021). A site's number counts its element's sites in the structure's order."], "caution": "Some of these results are doubtful; see the notes after them.", "structure": {"cell": {"a": 7.756, "b": 4.142, "c": 7.337}, "sites": [["Sr", "2e", 0.25, 0, 0.3783], ["Ru", "2e", 0.25, 0, 0.8142], ["Ga", "2a", 0, 0, 0], ["Ga", "2f", 0.25, 0.5, 0.0485], ["Ga", "4j", 0.0729, 0.5, 0.7056]], "relaxed_in": "r²SCAN", "starting_structure": "a calculated one from the Alexandria database"}, "values": {"sites": {"Sr": {"Vzz_1e21_V_per_m2": -3.58, "asymmetry": 0.94, "isotope": "87Sr", "quadrupole_coupling_size_MHz": 26.4, "highest_NQR_line_MHz": 4.07}, "Ru": {"Vzz_1e21_V_per_m2": null}, "Ga1": {"Vzz_1e21_V_per_m2": -19.3, "asymmetry": 0.14, "Vzz_axis": "towards a neighbouring Ru", "isotope": "69Ga", "quadrupole_coupling_size_MHz": 79.7, "highest_NQR_line_MHz": 40.0}, "Ga2": {"Vzz_1e21_V_per_m2": 8.26, "asymmetry": 0.07, "Vzz_axis": "along a", "isotope": "69Ga", "quadrupole_coupling_size_MHz": 34.1, "highest_NQR_line_MHz": 17.1}, "Ga3": {"Vzz_1e21_V_per_m2": -8.92, "asymmetry": 0.83, "Vzz_axis": "along b", "isotope": "69Ga", "quadrupole_coupling_size_MHz": 36.9, "highest_NQR_line_MHz": 20.5}}}, "ground_state": {"method": "r²SCAN", "program": "dft", "energy_above_hull_meV_per_atom": 99, "magnetic_order": "none"}, "notes_on_the_results": {"notes": ["In 10²¹ V/m², Vzz comes out as +0.57 (asymmetry 0.19) at Ru. That isn't given as a value, since it changes much with the k-points.", "By Löwdin's projections, Ga1's p orbital along the axis of Vzz holds 0.80 electrons, and the two across it 0.58 each on average; Ga2's p orbital along the axis of Vzz holds 0.56 electrons, and the two across it 0.72 each on average; Ga3's p orbital along the axis of Vzz holds 0.79 electrons, and the two across it 0.63 each on average. These counts move charge from anions to cations, so they compare only between sites with like neighbours, and to about 0.03 electron. In our tests such counts followed large changes of a gradient, but not always those of about 10%.", "At Sr, a coarser mesh of k-points may change the gradient by up to a quarter, or by 0.04 × 10²¹ V/m² where it is small.", "Where the asymmetry is near 1, Vzz's sign and axis say little."]}, "run_times": {"this_property": ["r²SCAN single point with electric field gradients (12 atoms, 792 k-points): 18 s on 16 vCPUs (AMD EPYC).", "r²SCAN single point with electric field gradients (12 atoms, 360 k-points): 43 s on 4 vCPUs (Intel Xeon).", "r²SCAN single point (12 atoms, 360 k-points): 65 s on 4 vCPUs (Intel Xeon).", "Together these used 12 vCPU-minutes."]}}